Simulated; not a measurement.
{"formula": "NdSe2", "space_group": "P2_1/c", "property": "infrared spectrum", "method": {"name": "r²SCAN+rVV10, from the harmonic vibrations at Γ and the Born charges, with the response to a field in r²SCAN", "program": "our DFT code", "known_error": "In our tests of r²SCAN on 200 measured infrared and Raman lines of 41 crystals, half of the frequencies were within 1.6% and nine in ten within 7%, soft ones worst, but no intensity was compared with a measurement; none of those tests used our PAW files with 4f in the core."}, "notes": ["By symmetry, the optical modes are 9Ag + 9Bg, seen in Raman spectra alone; and 8Au + 7Bu, seen in infrared spectra alone.", "Only a few kinds of bond are examined in naming a mode's motion, so it may also stretch others.", "The lines are at their harmonic, transverse frequencies. Stability away from Γ wasn't calculated. Intensities are areas, averaged over directions and for a mole of the formula as it's written. A relative one has the largest as 100, and is null where symmetry forbids the line. Brackets give the direction of the field that is absorbed. Only the main shares of the kinetic energy are given.", "The remaining notes are on the crystal's structure and ground state.", "Nd is calculated as trivalent, with its 4f electrons held in the core, so their moment and levels are left out. Its PAW file is pslibrary's, regenerated with an added f projector that was set by agreement with VASP."], "caution": "Some of these results are doubtful; see the notes after them.", "structure": {"cell": {"a": 8.479, "b": 4.178, "c": 8.383, "beta": 90.11}, "sites": [["Nd", "4e", 0.2255, 0.2216, 0.3733], ["Se", "4e", 0.1318, 0.7434, 0.1252], ["Se", "4e", 0.498, 0.6826, 0.3822]], "relaxed_in": "r²SCAN+rVV10", "starting_structure": "a calculated one from the Materials Project"}, "values": {"infrared_active_lines": 15, "strongest_line_cm-1": null}, "ground_state": {"method": "r²SCAN+rVV10", "program": "our DFT code", "energy_above_hull_meV_per_atom": 0, "magnetic_order_without_4f_moments": "none"}, "notes_on_the_results": {"notes": ["In r²SCAN+rVV10 the gap is only 0.15 eV, under the 0.3 eV that we ask of an infrared spectrum. So the spectrum's numbers are only as calculated, and none but the number of lines counts as a value.", "The Born charges, as means over directions and each element's atoms, are 4.13 for Nd and −2.07 for Se. A line's dipole needn't follow from the mean Born charges, since their principal values run from −3.88 to 1.60 for Se.", "The remaining notes are on the crystal's structure and ground state.", "Learned potentials relaxed some other structures of this formula and put them higher, and DFT didn't calculate them, so one may still be lower.", "In r²SCAN+rVV10, a gap as narrow as this crystal's is often half the real one, or less."]}, "run_times": {"this_property": ["Our DFT code, r²SCAN+rVV10 finite-difference Γ-point phonons with their ground state (12 atoms, 72 k-points): 10 min on 16 vCPUs (Intel Xeon).", "Our DFT code, r²SCAN DFPT permittivity and Born charges with their ground state (12 atoms, 72 k-points, 144-point k-mesh for the field's response in a reduced basis): 3.8 min on 16 vCPUs (Intel Xeon).", "Our DFT code, r²SCAN DFPT permittivity and Born charges with their ground state (12 atoms, 300 k-points, 3,168-point k-mesh for the field's response in a reduced basis): 21 min on 32 vCPUs (Intel Xeon).", "Together these used 15 vCPU-hours."]}}